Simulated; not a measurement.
{"formula": "TmRh3C", "space_group": "Pm-3m", "property": "Raman spectrum", "method": {"name": "harmonic modes at Γ, from force constants by perturbation theory in r²SCAN", "program": "Our DFT code, with our own scripts for the modes and their symmetries", "known_error": "In our tests on 8 metals, half of 23 measured Raman lines were met within 2.1%, but three were 13 to 15% off."}, "notes": ["The k-points can move a metal's low modes far: in our tests a denser mesh raised one by half in one metal, and made a large imaginary one real in another.", "Our tests of these vibrations against measurement had no crystal with a partly filled 4f shell in the core.", "The remaining notes are on the crystal's structure and ground state.", "Tm is calculated as trivalent, with its 4f electrons held in the core, so their moment and levels are left out. Its PAW file is pslibrary's, regenerated with an added f projector that was set by agreement with VASP."], "values": {"lines_allowed_by_symmetry": 0, "strongest_line_cm-1": null, "strongest_line_percent_of_area": null, "strongest_line_efficiency_1e-9_per_cm_per_sr": 0, "total_efficiency_1e-9_per_cm_per_sr": 0, "lines": [], "optical_modes_by_where_symmetry_allows_them": {"infrared": "3T1u", "neither Raman nor infrared": "T2u"}}, "structure": {"cell": {"a": 4.122}, "sites": [["Tm", "1a", 0, 0, 0], ["Rh", "3c", 0, 0.5, 0.5], ["C", "1b", 0.5, 0.5, 0.5]], "relaxed_in": "r²SCAN", "starting_structure": "a calculated one from the Materials Project"}, "ground_state": {"method": "r²SCAN", "program": "our DFT code", "energy_above_hull_meV_per_atom": 30, "magnetic_order_without_4f_moments": "none"}, "notes_on_the_results": {"notes": ["There is no first-order Raman line. Weaker scattering by pairs of phonons isn't calculated.", "A separate calculation of its harmonic spectrum, by frozen waves, found no imaginary mode at its own wavevectors."]}, "run_times": {"this_property": ["Our DFT code, r²SCAN DFPT Γ-point phonons with their ground state (5 atoms, 1,372 k-points): 2.2 min on 16 vCPUs (Intel Xeon)."]}}